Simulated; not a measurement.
{"formula": "Mg4ZnSe5", "space_group": "R3m", "property": "electric field gradients and quadrupole couplings", "method": {"name": "r²SCAN+rVV10", "program": "dft", "known_error": "In our tests on 74 crystals, 83 quadrupole couplings of various elements lay typically 10% from the measured ones, and within 25% four times in five, though small ones can be far off."}, "notes": ["The gradients are for atoms at rest. Vzz is the tensor's principal value of largest size. A coupling is the size of eQVzz/h, for the isotope's tabulated quadrupole moment Q (Stone, IAEA, INDC(NDS)-0833, 2021). A site's number counts its element's sites in the structure's order.", "The remaining notes are on the crystal's structure and ground state.", "The gap in r²SCAN+rVV10 is typically 20 to 30% too narrow, by our tests."], "structure": {"cell": {"a": 4.146, "c": 50.948}, "sites": [["Mg", "3a", 0, 0, 0], ["Mg", "3a", 0, 0, 0.1979], ["Mg", "3a", 0, 0, 0.4011], ["Mg", "3a", 0, 0, 0.5989], ["Zn", "3a", 0, 0, 0.7994], ["Se", "3a", 0, 0, 0.1475], ["Se", "3a", 0, 0, 0.3508], ["Se", "3a", 0, 0, 0.5486], ["Se", "3a", 0, 0, 0.7514], ["Se", "3a", 0, 0, 0.9497]], "relaxed_in": "r²SCAN+rVV10", "starting_structure": "a calculated one from the Alexandria database"}, "values": {"sites": {"Mg1": {"Vzz_1e21_V_per_m2": 0.0}, "Mg2": {"Vzz_1e21_V_per_m2": -0.069, "asymmetry": 0.0, "isotope": "25Mg", "quadrupole_coupling_size_MHz": 0.333, "highest_NQR_line_MHz": 0.1}, "Mg3": {"Vzz_1e21_V_per_m2": 0.108, "asymmetry": 0.0, "isotope": "25Mg", "quadrupole_coupling_size_MHz": 0.521, "highest_NQR_line_MHz": 0.156}, "Mg4": {"Vzz_1e21_V_per_m2": 0.009, "asymmetry": 0.0, "isotope": "25Mg", "quadrupole_coupling_size_MHz": 0.045, "highest_NQR_line_MHz": 0.013}, "Zn": {"Vzz_1e21_V_per_m2": -0.77, "asymmetry": 0.0, "Vzz_axis": "along c (towards a neighbouring Se)", "isotope": "67Zn", "quadrupole_coupling_size_MHz": 2.28, "highest_NQR_line_MHz": 0.685}, "Se1": {"Vzz_1e21_V_per_m2": -11.2, "asymmetry": 0.0}, "Se2": {"Vzz_1e21_V_per_m2": 1.07, "asymmetry": 0.0}, "Se3": {"Vzz_1e21_V_per_m2": 1.25, "asymmetry": 0.0}, "Se4": {"Vzz_1e21_V_per_m2": 7.98, "asymmetry": 0.0}, "Se5": {"Vzz_1e21_V_per_m2": 1.07, "asymmetry": 0.0}}}, "ground_state": {"method": "r²SCAN+rVV10", "program": "dft", "energy_above_hull_meV_per_atom": 30, "magnetic_order": "none"}, "notes_on_the_results": {"notes": ["At Mg1, Vzz is under 0.005 in size, and is counted as zero."]}, "run_times": {"this_property": ["r²SCAN+rVV10 single point with electric field gradients (10 atoms, 196 k-points): 19 s on 4 vCPUs (AMD EPYC)."]}}